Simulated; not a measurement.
{"formula": "Y6PtAs2Te3", "space_group": "C2/m", "property": "relaxed structure and formation energy", "method": {"name": "r²SCAN+rVV10", "program": "dft"}, "notes": ["A learned potential took the relaxation's first steps, and DFT finished it. No distortion of lower symmetry was looked for, except any that an order of spins or orbitals brings, so the crystal may be unstable against one.", "The values with spin–orbit coupling rest on a further run, with no atom moved. All the others leave it out.", "The hull is built from a list of measured and predicted phases of these elements, in the same method. Most of those were relaxed by a learned potential and then loosely by DFT, which in a few left the potential's cell as it was.", "In our tests the cohesive energies of 22 transition metals missed by 0.4 eV per atom on average, and a compound carries its elements' errors in proportion.", "The states at the Fermi level are averaged over about 0.1 eV.", "A label such as Y1 counts that element's sites, in the structure's order.", "The formation energy is relative to hcp Y (ferromagnetic in r²SCAN+rVV10, unlike the real metal; the moments lower that metal by about 40 meV per Y atom), fcc Pt, grey As and trigonal Te.", "Our list of phases has no other structure of this formula, so none was compared."], "structure": {"cell": {"a": 18.627, "b": 4.159, "c": 8.574, "beta": 104.25}, "sites": [["Y", "4i", 0.1593, 0, 0.0985], ["Y", "4i", 0.1726, 0, 0.5652], ["Y", "4i", 0.4941, 0, 0.7778], ["Pt", "2a", 0, 0, 0], ["As", "4i", 0.332, 0, 0.6642], ["Te", "2c", 0, 0, 0.5], ["Te", "4i", 0.331, 0, 0.1689]], "relaxed_in": "r²SCAN+rVV10", "before_relaxation": {"source": "a calculated one from the Alexandria database", "space_group": "C2/m", "cell": {"a": 18.706, "b": 4.189, "c": 8.626, "beta": 104.32}, "sites": [["Y", "4i", 0.1597, 0, 0.0996], ["Y", "4i", 0.1732, 0, 0.5661], ["Y", "4i", 0.4941, 0, 0.7753], ["Pt", "2a", 0, 0, 0], ["As", "4i", 0.3327, 0, 0.6644], ["Te", "2c", 0, 0, 0.5], ["Te", "4i", 0.3311, 0, 0.1684]]}}, "values": {"formation_energy_eV_per_atom": -1.645, "energy_above_hull_meV_per_atom": 39, "cohesive_energy_eV_per_atom": 5.46, "band_gap_eV": 0.0, "states_at_fermi_level_per_eV_per_atom": 0.44, "unenhanced_sommerfeld_coefficient_mJ_per_K2_per_mol_of_atoms": 1.04, "density_g_per_cm3": 6.51, "volume_Å3_per_atom": 26.82, "magnetic_order": "none", "formation_energy_with_spin_orbit_eV_per_atom": -1.641, "band_gap_with_spin_orbit_eV": 0.0, "states_at_fermi_level_with_spin_orbit_per_eV_per_atom": 0.48, "dimensions_of_bonding": 3, "is_polar": false, "nearest_neighbours_Å": {"Y–Pt": 2.8, "Y–As": 2.85, "Y–Te": 3.1}, "neighbours": {"Y1": "1 Pt at 2.88 Å, 2 As at 2.89 Å and 3 Te (1 at 3.10 and 2 at 3.13 Å)", "Y2": "3 As (2 at 2.85 and 1 at 2.88 Å) and 3 Te (2 at 3.10 and 1 at 3.12 Å) [YAs₃Te₃ octahedron, angles 84 to 94°]", "Y3": "2 Pt at 2.80 Å, 1 As at 2.94 Å and 3 Te at 3.18 Å", "Pt": "6 Y (4 at 2.80 and 2 at 2.88 Å) [octahedron, angles 84 to 96°]", "As": "6 Y at 2.85 to 2.94 Å", "Te1": "6 Y (2 at 3.12 and 4 at 3.18 Å)", "Te2": "6 Y (3 at 3.10, 2 at 3.13 and 1 at 3.18 Å)"}, "shortest_distances_of_other_pairs_Å": {"Y–Y": 3.76}, "lowest_mixture_of_other_formulas": [{"formula": "Y2AsTe", "space_group": "P6_3/mmc", "share_of_atoms": 0.667, "formation_energy_eV_per_atom": -1.787, "structure_is_by_analogy": true}, {"formula": "Y6PtTe5", "space_group": "C2/m", "share_of_atoms": 0.2, "formation_energy_eV_per_atom": -1.583, "structure_is_from": "Alexandria"}, {"formula": "YPt", "space_group": "Pnma", "share_of_atoms": 0.133, "formation_energy_eV_per_atom": -1.322, "structure_is_from": "the Materials Project"}], "energy_above_that_mixture_meV_per_atom": 39}, "notes_on_the_results": {"notes": ["Through its 2 As and 3 Te, Y1 shares edges with 8 Y, and corners with 9 Y (Y–As/Te–Y 82 to 178°). Through its 3 As and 3 Te, Y2 shares edges with 12 Y, and corners with 6 Y (Y–As/Te–Y 178 to 180°). Through its 1 As and 3 Te, Y3 shares edges with 5 Y, and corners with 10 Y (Y–As/Te–Y 82 to 180°). That count leaves out Pt.", "No lower state came from starting with parallel or opposed spins."], "on_the_method": {"known_error": "On compounds with a large volume per atom in our tests, it missed measured formation enthalpies by 0.06 eV per atom and volumes by 1.7% on average. Its competing phases and elements may have used any of our builds. Put on one zero, their energies agreed within 0.13 meV per atom in nine of ten, but about one magnetic run in fifty ended in another state."}}, "run_times": {"relaxation_and_ground_state": ["The learned potential PET-MAD, first guess at the structure, which DFT may not use (12 atoms): 10 s on 4 vCPUs (AMD EPYC).", "r²SCAN+rVV10 single point (12 atoms, 36 k-points, spin-polarised): 47 s on 4 vCPUs (AMD EPYC).", "r²SCAN+rVV10 single point, 12 runs: from 6 s (12 atoms, 120 k-points, light settings) to 60 s (24 atoms, 60 k-points, spin-polarised, light settings) on 16 vCPUs (AMD EPYC), summing to 3.2 min.", "r²SCAN+rVV10 relaxation (12 atoms, 135 k-points, 5 steps): 17 s on 16 vCPUs (AMD EPYC).", "r²SCAN+rVV10 single point with band energies (12 atoms, 160 k-points, bands at 225 k-points): 19 s on 16 vCPUs (AMD EPYC).", "r²SCAN+rVV10 single point with density of states (12 atoms, 80 k-points, 640-point k-mesh for the density of states): 19 s on 16 vCPUs (AMD EPYC).", "r²SCAN+rVV10+SOC single point with density of states (12 atoms, 80 k-points, 640-point k-mesh for the density of states): 61 s on 16 vCPUs (AMD EPYC).", "Together these used 86 vCPU-minutes."]}}